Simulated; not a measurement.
{"fragment": "SiH2SiH2", "formula": "Si2H4", "face": "NiSi(010)", "about": "Part of a network of reactions for the thermal atomic layer deposition of NiSi on itself. The slab was cut from the crystal at rev-vdW-DF2's lattice (a = 5.156, b = 3.364, c = 5.600 Å), and is 6.7 Å thick, with its lowest 40% of atoms held and Ni and Si outermost. In rev-vdW-DF2 its surface energy is 16% above that of the lowest face that was tried, (111), at chemical potentials midway between those of the film's equilibria with its two neighbouring solids. In rev-vdW-DF2's tests of this slab with Cl, CO and an adatom, a finer k-mesh than the energies' moved an energy of adsorption by up to 0.01 eV (0.9%), a wider cell (where the site was the same) by 0.05 eV (3.9%), and more held layers by 0.03 eV (2.3%), where the percentages are of those energies' mean size. Large adsorbates in the wide cell also shift the top atoms sideways, by up to 0.5 Å, which those tests don't cover. ", "method": "Plane-wave PAW DFT. rev-vdW-DF2 made the structures and vibrations, from starts that learned potentials proposed, and r²SCAN+rVV10, optB88-vdW and RPBE are single points on those structures. optB88-vdW is close kin to rev-vdW-DF2, so their agreement shows little, and RPBE has no dispersion, so it binds large fragments too weakly. A star marks what is adsorbed. Each fragment is alone in its cell on a clean face, where a film that grows is crowded and rough. Energies are electronic, with no zero-point energy unless they say so. The slab is Ni40Si40, with its lowest 32 atoms held, in a cell of 1.16 nm² by 22.5 Å, with a dipole correction. Its k-mesh is 2×2 shifted for structures and 3×3 shifted for energies, which are extrapolated from a Gaussian smearing of 0.2 eV. Each energy had a search for lower electronic states. rev-vdW-DF2's also tested for a magnet, and the other methods have spin only where it found one. Free molecules and solids were relaxed in rev-vdW-DF2 too, in cells and meshes of their own, and each method has one cutoff for them and the slab. Atoms count as bonded within 1.22 times the sum of their covalent radii plus 0.1 Å, and hollows of different stacking aren't told apart. Wavenumbers are with the slab held still, so by the reduced mass the stretch of a bond to one of its atoms is too low, by up to about half where that atom is much the lighter.", "search": "The learned potential PET-MAD relaxed 40 starts, which were made by docking it at random sites. It then tried 16 changes to the lowest. Another learned potential relaxed 96 more starts. DFT relaxed 6 of the proposed structures.", "known_errors": ["Against 9 binding energies of H, O and small molecules on Ru, Rh and Ir, derived from measurements, the mean absolute error was 0.33 eV (29% of the mean size) in rev-vdW-DF2, 0.49 (43%) in r²SCAN+rVV10, 0.33 (29%) in optB88-vdW and 0.29 (25%) in RPBE. In rev-vdW-DF2, all of them were too strong. RPBE's error is mostly that of NH₃ and two alkanes, which it binds too weakly or not at all. In rev-vdW-DF2, 7 differences between them of over 0.2 eV (0.61 on average) were 25% off, and 100% had the right sign. So rev-vdW-DF2 missed our pass mark (0.2 eV and 25%, with differences under 50% off and 85% right in sign). Trends between faces are barely tested. No measured case had a halogen, a precursor or a large ligand, or was on Mo or a compound.", "A random 75 early fragments were searched again, about three times as hard and from another seed. In rev-vdW-DF2 that found a state over 0.1 eV lower (3% of a mean formation energy) in 6 of them, by at most 0.8 eV. The larger ones among them had had about 50 to 65 starts on PET-MAD, where later ones have 112."], "first_starts_that_became_something_else_on_PET-MAD": {"SiH2SiH* + H*": 3, "2 SiH2*": 3, "SiH2* + SiH* + H*": 1}, "formation_energy_eV": {"reaction": "2 SiH4(g) → SiH2SiH2* + 2 H2(g)", "rev-vdW-DF2": -1.48, "r²SCAN+rVV10": -1.69, "optB88-vdW": -1.34, "RPBE": -0.73, "range": "0.96 eV, 73% of their mean size (0.35 eV without RPBE)", "signs": "agree"}, "in_rev-vdW-DF2": {"bonded": "Si to 1 Si; Si to 1 Ni and 1 Si; H to 1 Ni", "bonds_to_the_slab_Å": {"Si1–Si(s)": [2.35], "Si4–Si(s)": [2.38], "Si4–Ni(s)": [2.49], "H6–Ni(s)": [1.62]}, "own_bonds_Å": {"Si1–H2": 1.5, "Si1–H3": 1.5, "Si1–Si4": 2.36, "Si4–H5": 1.5, "Si4–H6": 1.64}, "bader_charge_e": 0.03, "bader_charges_e": {"Si1": 1.33, "H2": -0.64, "H3": -0.63, "Si4": 1.11, "H5": -0.62, "H6": -0.52}, "work_function_eV": {"clean": 5.01, "with_it": 4.83}, "d_band_centre_of_the_bonded_atoms_when_clean_eV": -1.77, "largest_move_of_a_slab_atom_Å": 0.22, "wavenumbers_cm-1": "81 108 173 266 286 386 405 429 539 550 574 683 870 1306 1400 2094 2116 2120", "poses_and_their_eV_above_it_on_the_structures_mesh": [["Si to 1 Si; Si to 2 Ni and 1 Si; H to 1 Ni", -0.01], ["Si to 1 Si; Si to 1 Ni and 1 Si; H to 1 Ni", 0.0], ["Si to 1 Si; H to 1 Ni (×2); Si to 1 Ni and 1 Si", 0.01], ["Si to 1 Ni and 1 Si (×2); H to 1 Ni (×2)", 0.15]], "structure_Å": "Si1 0.00 0.00 2.25; H2 -1.41 0.32 2.66; H3 0.97 0.53 3.27; Si4 0.12 -2.30 1.74; H5 -0.26 -3.28 2.80; H6 1.75 -2.52 1.69; Si(s) 0.57 0.67 0.07; Si(s) -1.49 -1.99 0.01; Ni(s) 1.93 -2.83 0.11"}, "doubts": ["Some of these results are doubtful; see the notes after them."], "notes_on_the_results": {"doubts": ["It has a pose 0.36 eV lower in rev-vdW-DF2 that counts as broken, though its Si–Si distance is only 3.10 Å, so its energy depends on where a bond is taken to end.", "In DFT 2 of its 6 starts didn't stay whole, and the lowest of those became 2 SiH2*, so this minimum may be a high and short-lived one, whose energy is no guide to how strongly the face binds it."]}, "run_times": ["a search for a fragment's poses with the learned potential PET-MAD (86 atoms): 113 s on 16 vCPUs (AMD EPYC).", "relaxations with a learned potential, and not DFT (86 atoms): 9 s on one shared H100.", "rev-vdW-DF2 relaxation of a slab, 7 runs (80 to 86 atoms): 40 to 341 s each on 16 vCPUs (AMD EPYC, Intel Xeon).", "rev-vdW-DF2 single point on a slab, with a search for lower electronic states, 4 runs (80 to 86 atoms): 25 to 555 s each on 16 vCPUs (AMD EPYC, Intel Xeon).", "r²SCAN+rVV10 single point on a slab, with a search for lower electronic states, 2 runs (80 to 86 atoms): 108 to 243 s each on 16 vCPUs (AMD EPYC, Intel Xeon).", "optB88-vdW single point on a slab, with a search for lower electronic states, 2 runs (80 to 86 atoms): 40 to 48 s each on 16 vCPUs (AMD EPYC, Intel Xeon).", "RPBE single point on a slab, with a search for lower electronic states, 2 runs (80 to 86 atoms): 28 to 63 s each on 16 vCPUs (AMD EPYC).", "rev-vdW-DF2 force constants of an adsorbate by finite differences in the DFT code (86 atoms): 363 s on 16 vCPUs (AMD EPYC)."]}